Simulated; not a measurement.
{"formula": "K6NbTlAs4", "space_group": "Pnma", "property": "Bader charges", "method": {"name": "r²SCAN+rVV10, with Bader's analysis of the density", "program": "our DFT code", "known_error": "In our tests on over 100 crystals, our DFT code's and VASP's mean charges of an element differed by 0.01 e in the median, and by about 0.3 e at most, in perchlorates, where our DFT code's match a calculation with all the electrons."}, "notes": ["Sites are numbered by element in the order of the structure's list, and are given only where an element's atoms differ by 0.05 e or more.", "A Bader charge is not an oxidation state: in a salt it's usually smaller, and in an alloy it also counts how the atoms share the space.", "Our own script averages the atoms' charges, and gives any maximum of the density on a bond between two like atoms of a non-metal or metalloid to those atoms.", "The values leave out spin–orbit coupling.", "The remaining notes are on the crystal's structure and ground state.", "The gap in r²SCAN+rVV10 is typically 20 to 30% too narrow, by our tests."], "structure": {"cell": {"a": 18.87, "b": 10.43, "c": 7.497}, "sites": [["K", "4c", 0.0035, 0.25, 0.0682], ["K", "4c", 0.1555, 0.25, 0.297], ["K", "8d", 0.0783, 0.0242, 0.7181], ["K", "8d", 0.242, 0.5409, 0.4888], ["Nb", "4c", 0.3317, 0.25, 0.5992], ["Tl", "4c", 0.4487, 0.25, 0.9491], ["As", "4c", 0.2062, 0.25, 0.7004], ["As", "4c", 0.3321, 0.25, 0.2711], ["As", "8d", 0.101, 0.5553, 0.2086]], "relaxed_in": "r²SCAN+rVV10", "starting_structure": "a measured one from the Crystallography Open Database"}, "values": {"mean_charges_e": {"K": 0.75, "Nb": 1.29, "Tl": -0.08, "As": -1.43}, "charges_of_unlike_sites_e": {"As1": -1.55, "As2": -1.41, "As3": -1.38}, "mean_basin_volumes_Å3": {"K": 22.7, "Nb": 17.4, "Tl": 39.5, "As": 43.9}}, "ground_state": {"method": "r²SCAN+rVV10", "program": "our DFT code", "energy_above_hull_meV_per_atom": 0, "magnetic_order": "none"}, "run_times": {"this_property": ["Our DFT code, r²SCAN+rVV10 single point with Bader charges (48 atoms, 30 k-points): 47 s on 16 vCPUs (AMD EPYC)."]}}